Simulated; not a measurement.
{"formula": "BaPtCuBi2", "space_group": "P2_1/m", "property": "electric field gradients and quadrupole couplings", "method": {"name": "r²SCAN+rVV10", "program": "dft", "known_error": "These runs use's own PAW data, which differ from the ground state's."}, "notes": ["Spin–orbit coupling is left out, which can move the gradients at and beside Pt and Bi. In our tests it moved some heavy elements' by next to nothing, and Bi's in Bi₂Se₃ by over half.", "We haven't compared a gradient at Pt with measurement, so the known error doesn't cover it."], "caution": "Some of these results are doubtful; see the notes after them.", "structure": {"cell": {"a": 4.864, "b": 4.772, "c": 11.034, "beta": 91.35}, "sites": [["Ba", "2e", 0.2354, 0.25, 0.243], ["Pt", "2e", 0.2516, 0.25, 0.6282], ["Cu", "2e", 0.8146, 0.25, 0.9993], ["Bi", "2e", 0.295, 0.25, 0.8789], ["Bi", "2e", 0.7475, 0.25, 0.5016]], "relaxed_in": "r²SCAN+rVV10", "starting_structure": "a calculated one from the Open Quantum Materials Database"}, "values": {"sites": {"Ba": {"Vzz_1e21_V_per_m2": 4.53, "asymmetry": 0.06, "isotope": "137Ba", "quadrupole_coupling_size_MHz": 25.8, "highest_NQR_line_MHz": 12.9}, "Pt": {"Vzz_1e21_V_per_m2": -8.99, "asymmetry": 0.1}, "Cu": {"Vzz_1e21_V_per_m2": 0.67, "asymmetry": 0.98, "isotope": "63Cu", "quadrupole_coupling_size_MHz": 3.55, "highest_NQR_line_MHz": 2.04}, "Bi1": {"Vzz_1e21_V_per_m2": 13.2, "asymmetry": 0.93, "Vzz_axis": "towards a neighbouring Pt", "isotope": "209Bi", "quadrupole_coupling_size_MHz": 135, "highest_NQR_line_MHz": 20.8}, "Bi2": {"Vzz_1e21_V_per_m2": -33.8, "asymmetry": 0.16, "Vzz_axis": "at 59° to its shortest bond (to Pt)", "isotope": "209Bi", "quadrupole_coupling_size_MHz": 345, "highest_NQR_line_MHz": 57.4}}}, "ground_state": {"method": "r²SCAN+rVV10", "program": "dft", "energy_above_hull_meV_per_atom": 50, "magnetic_order": "none"}, "notes_on_the_results": {"notes": ["The gradients are for atoms at rest. Vzz is the tensor's principal value of largest size. A coupling is the size of eQVzz/h, for the isotope's tabulated quadrupole moment Q (Stone, IAEA, INDC(NDS)-0833, 2021, and for Bi arXiv:2503.19488). A site's number counts its element's sites in the structure's order.", "By Löwdin's projections in the DFT code, Bi1's p orbital along the axis of Vzz holds 1.20 electrons, and the two across it 1.28 each on average; Bi2's p orbital along the axis of Vzz holds 1.19 electrons, and the two across it 1.01 each on average. These counts move charge from anions to cations, so they compare only between sites with like neighbours, and to about 0.03 electron. In our tests an imbalance of under 0.2 electron followed the gradient poorly.", "The gradient at Pt is what is left of large parts that cancel.", "At Ba, Pt and Cu, a coarser mesh of k-points may change the gradient by up to a quarter, or by 0.04 × 10²¹ V/m² where it is small.", "Where the asymmetry is near 1, Vzz's sign and axis say little."]}, "run_times": {"this_property": ["r²SCAN+rVV10 single point with electric field gradients (10 atoms, 1,568 k-points): 40 s on 16 vCPUs (Intel Xeon).", "r²SCAN+rVV10 single point with electric field gradients on a coarser k-mesh as a check (10 atoms, 726 k-points): 75 s on 4 vCPUs (Intel Xeon).", "r²SCAN+rVV10 single point (10 atoms, 360 k-points): 22 s on 16 vCPUs (AMD EPYC).", "Together these used 22 vCPU-minutes."]}}